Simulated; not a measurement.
{"formula": "Ca5AgCl12", "space_group": "C2/m", "property": "relaxed structure and formation energy", "method": {"name": "r²SCAN+rVV10", "program": "dft", "known_error": "On layered crystals in our tests, it missed measured formation enthalpies by 0.08 eV per atom and volumes by 1.9% on average. Its competing phases and elements may have used any of our builds. Put on one zero, their energies agreed within 0.13 meV per atom in nine of ten, but about one magnetic run in fifty ended in another state."}, "notes": ["DFT took every step of the relaxation. No distortion of lower symmetry was looked for, except any that an order of spins or orbitals brings, so the crystal may be unstable against one.", "The hull is built from a list of measured and predicted phases of these elements, in the same method. Most of those were relaxed by a learned potential and then loosely by DFT, which in a few left the potential's cell as it was.", "In our tests the cohesive energies of 22 transition metals missed by 0.4 eV per atom on average, and a compound carries its elements' errors in proportion.", "A label such as Ca1 counts that element's sites, in the structure's order.", "The formation energy is relative to fcc Ag, fcc Ca and Cl₂ molecules.", "Our list of phases has no other structure of this formula, so none was compared.", "Without a U, the gap in r²SCAN+rVV10 of a compound with moments on an open d shell can be several times too narrow.", "r²SCAN+rVV10 can choose the wrong magnetic order, or give one to a crystal that really has none."], "caution": "Some of these results are doubtful; see the notes after them.", "structure": {"cell": {"a": 7.076, "b": 11.958, "c": 11.75, "beta": 103.52}, "sites": [["Ag", "2a", 0, 0, 0], ["Ca", "2d", 0, 0.5, 0.5], ["Ca", "4g", 0, 0.3376, 0], ["Ca", "4h", 0, 0.166, 0.5], ["Cl", "4i", 0.1227, 0, 0.3767], ["Cl", "4i", 0.2992, 0, 0.8683], ["Cl", "8j", 0.1985, 0.1541, 0.1165], ["Cl", "8j", 0.1195, 0.3321, 0.3751]], "relaxed_in": "r²SCAN+rVV10", "before_relaxation": {"source": "a calculated one from the Alexandria database", "space_group": "C2/m", "cell": {"a": 7.189, "b": 12.12, "c": 13.1, "beta": 92.23}, "sites": [["Ag", "2a", 0, 0, 0], ["Ca", "2d", 0, 0.5, 0.5], ["Ca", "4g", 0, 0.3399, 0], ["Ca", "4h", 0, 0.1665, 0.5], ["Cl", "4i", 0.1611, 0, 0.3915], ["Cl", "4i", 0.3534, 0, 0.8806], ["Cl", "8j", 0.1595, 0.1541, 0.101], ["Cl", "8j", 0.1608, 0.3329, 0.3914]]}}, "values": {"formation_energy_eV_per_atom": -2.39, "energy_above_hull_meV_per_atom": 47, "cohesive_energy_eV_per_atom": 4.06, "band_gap_eV": 0.62, "density_g_per_cm3": 2.52, "volume_Å3_per_atom": 26.85, "magnetic_order": "ferromagnetic", "kind_of_order_is_decided_in_this_method": false, "net_moment_μB_per_formula_unit": 1.0, "dimensions_of_bonding": 2, "is_polar": false, "nearest_neighbours_Å": {"Ag–Cl": 2.52, "Ca–Cl": 2.68}, "neighbours": {"Ag": "6 Cl (4 at 2.52 and 2 at 2.90 Å) [AgCl₆ octahedron, uneven bonds, angles 85 to 95°]", "Ca1, Ca2 and Ca3": "6 Cl at 2.68 to 2.79 Å [CaCl₆ octahedron, angles 76 to 99°]", "Cl1 and Cl4": "3 Ca at 2.72 to 2.75 Å", "Cl2": "2 Ca at 2.68 Å and 1 Ag at 2.90 Å", "Cl3": "1 Ag at 2.52 Å and 2 Ca at 2.79 Å"}, "shortest_distances_of_other_pairs_Å": {"Ca–Ca": 3.88}, "lowest_mixture_of_other_formulas": [{"formula": "CaCl2", "space_group": "Pbca", "share_of_atoms": 0.833, "formation_energy_eV_per_atom": -2.808, "structure_is_by_analogy": true}, {"formula": "Ag3Cl5", "space_group": "C2/m", "share_of_atoms": 0.148, "formation_energy_eV_per_atom": -0.621, "structure_is_by_analogy": true}, {"formula": "Cl2", "space_group": "Cmce", "share_of_atoms": 0.018, "formation_energy_eV_per_atom": -0.207, "structure_is_from": "the Materials Project"}], "energy_above_that_mixture_meV_per_atom": 47}, "notes_on_the_results": {"notes": ["The lowest orders that were compared lie within 1 meV per magnetic atom of each other, so in this method the crystal would order only below about 10 K, if at all, unless other pairs of spins couple more strongly.", "Through its 6 Cl, Ag shares edges with 6 Ca. Through their 6 Cl, Ca1 and Ca3 each share edges with 6 Ca. Through its 6 Cl, Ca2 shares edges with 3 Ag and 3 Ca.", "The strongest bonds, judged by their lengths, form layers, and the shortest contact between those is Cl–Cl at 3.63 Å.", "The CaCl₂ in the mixture lies 10 meV per atom below a measured form, which is in space group Pnnm (COD 1011280).", "The magnetic order is undecided, since the lowest states are too close to rank with confidence.", "Whether the band gap is direct is left open, since the calculated cell is nearly 3 copies of a smaller one, whose bands it folds together."]}, "run_times": {"relaxation_and_ground_state": ["The learned potential PET-MAD, first guess at the structure, which DFT may not use (18 atoms): 17 s on 4 vCPUs (AMD EPYC).", "r²SCAN+rVV10 single point, 32 runs: from 6 s (18 atoms, 24 k-points, spin-polarised) to 71 s (36 atoms, 40 k-points, spin-polarised, light settings) on 16 vCPUs, summing to 11 min.", "r²SCAN+rVV10 relaxation, 10 runs (spin-polarised): from 13 s (18 atoms, 24 k-points, 2 steps) to 60 s (18 atoms, 81 k-points, 8 steps) on 16 vCPUs, summing to 6.4 min.", "r²SCAN+rVV10 single point with band energies, 2 runs (18 atoms, 96 k-points, spin-polarised): 79 s (bands at 105 k-points) and 1.8 min (bands at 56 k-points) on 16 vCPUs (Intel Xeon).", "Together these used 5.5 vCPU-hours."]}}